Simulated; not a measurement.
{"formula": "Bi2SbS4I", "space_group": "C2/m", "property": "orbital make-up of the electronic states", "method": {"name": "r²SCAN+rVV10, with Löwdin's projections of the states", "program": "our DFT code", "known_error": "In our tests on 61 crystals, our DFT code and VASP agreed within 0.05 eV on a centre and 1 point on a share nine times in ten, but another choice of orbitals often changes a share by 10 to 60% of itself, and typically moves a centre by 0.1 eV, or by 0.3 for an early metal's d and 0.7 for a metal's p."}, "notes": ["Our DFT code projects the states on free atoms' orbitals, made orthogonal by Löwdin's method, and our own script averages over energy, so counts and shares are approximate.", "A shell's centre is the mean energy of the middle 80% of its filled states, over all its element's atoms, and its marks are the means around their 10% and 90% points. Its count includes its share of the bonds, so a formally empty shell has one too.", "Energies are from the valence-band top, and states are counted down to −17 eV. A shell may have gaps between its marks, so its centre is a mean and needn't be a level. Weight in a distant band can pull a mark far out, and the centre too.", "The shares of the highest filled and the lowest empty state are means over any states that are degenerate with them. Those within 0.3 eV can differ, since a flatter band nearby can outweigh that state.", "The rest of the states lies in shells that aren't named, such as most elements' outer s, or in no orbital, as between the atoms.", "These states are calculated without spin–orbit coupling, which would split Bi 6p, I 5p and Sb 5p, and could mix or swap the make-up of the band edges.", "The remaining notes are on the crystal's structure and ground state.", "The ground state's two gaps alone don't show whether spin–orbit coupling has inverted the bands.", "Without spin–orbit coupling, the gap in r²SCAN+rVV10 of a compound of Pb, Bi or Po can be far wider than the real one, as it is in PbTe and Bi₂Te₃.", "With spin–orbit coupling a gap in r²SCAN+rVV10 is usually too narrow, unless the bands are inverted, so it needn't be nearer the real one than the gap without."], "structure": {"cell": {"a": 12.906, "b": 3.971, "c": 9.054, "beta": 114.21}, "sites": [["Bi", "4i", 0.2152, 0, 0.7481], ["Sb", "2a", 0, 0, 0], ["S", "4i", 0.1665, 0, 0.3101], ["S", "4i", 0.3741, 0, 0.0593], ["I", "2d", 0, 0.5, 0.5]], "relaxed_in": "r²SCAN+rVV10", "starting_structure": "a calculated one from the Alexandria database"}, "values": {"filled_shells": {"Bi 6s": {"electrons_per_atom": 2.0, "centre_eV": -10.66, "lower_mark_eV": -14.1, "upper_mark_eV": -4.4}, "Bi 6p": {"electrons_per_atom": 2.2, "centre_eV": null, "lower_mark_eV": null, "upper_mark_eV": -2.1}, "Sb 5s": {"electrons_per_atom": 1.9, "centre_eV": -8.19, "lower_mark_eV": -13.0, "upper_mark_eV": -0.6}, "Sb 5p": {"electrons_per_atom": 2.3, "centre_eV": null, "lower_mark_eV": null, "upper_mark_eV": -2.6}, "S 3p": {"electrons_per_atom": 4.6, "centre_eV": -2.98, "lower_mark_eV": null, "upper_mark_eV": -1.0}, "I 5p": {"electrons_per_atom": 5.4, "centre_eV": -1.83, "lower_mark_eV": -4.1, "upper_mark_eV": -0.8}}, "shares_within_0.3_eV_of_the_valence_band_top_percent": {"S 3p": 70, "Sb 5s": 17, "I 5p": 6, "Bi 6p": 2, "Sb 5p": 1, "Bi 6s": 1, "the rest": 2}, "shares_within_0.3_eV_of_the_conduction_band_bottom_percent": {"Sb 5p": 40, "Bi 6p": 32, "S 3p": 6, "I 5p": 1, "the rest": 21}, "shares_of_the_highest_filled_state_percent": {"S 3p": 75, "Sb 5s": 20, "I 5p": 2, "Bi 6p": 1, "the rest": 2}, "shares_of_the_lowest_empty_state_percent": {"Sb 5p": 42, "Bi 6p": 35, "the rest": 23}}, "ground_state": {"method": "r²SCAN+rVV10", "program": "our DFT code", "energy_above_hull_meV_per_atom": 47, "magnetic_order": "none"}, "notes_on_the_results": {"notes": ["Part of Bi 6p lies far down, among the s bands, which pull its lower mark down to −12.3 eV, and can pull its centre too, which comes out at −4.59 eV, so neither is given as a value.", "Part of Sb 5p lies far down, among the s bands, which pull its lower mark down to −13.1 eV, and can pull its centre too, which comes out at −5.12 eV, so neither is given as a value.", "Part of S 3p lies far down, among the s bands, which pull its lower mark down to −6.0 eV, so that isn't given as a value."]}, "run_times": {"this_property": ["Our DFT code, r²SCAN+rVV10 single point with density of states (8 atoms, 8×8×8 k-mesh, 15×15×15 k-mesh for the density of states): 56 s on 16 vCPUs (Intel Xeon)."]}}